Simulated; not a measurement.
{"formula": "CsBF4", "space_group": "Pnma", "property": "doping limits", "method": {"name": "r²SCAN supercells of the charged native defects, at one k-point, corrected for their size, and set against HSE06's band edges", "program": "VASP 6.6.1, with our DFT code for the band edges and the permittivity, and pydefect 0.10.1 for the correction", "known_error": "Where two crystals' limits differed by 0.75 eV or more, the one with the lower value had reached the higher measured carrier density in 26 of 26 p-type pairs, mostly against three oxides, and 36 of 47 n-type ones, and in wide gaps the limits can be too hopeful by 0.7 eV or more."}, "notes": ["The limits are from vacancies of Cs, B and F; the vacancy of a whole BF₄ ion; interstitial Cs, B and F; the antisites F on Cs, F on B, Cs on F and B on F. Net charges are in brackets, with any spin. With its electrons paired, each is taken at its usual charges, or, if it has none, at growing charges of both signs, up to one that is too great for it, and beyond 4 only as far as its ions' full charges lead. Unpaired electrons are tried where one of those states has a level for them. A listed state needn't be the defect's stable one anywhere in the gap, and at a high charge may include carriers that the host traps beside it. No molecular ion was calculated as an interstitial. The supercell has 48 atoms, and its images lie 9.5 Å apart. There, at one mean-value k-point, away from Γ, VASP relaxed 79 defect structures with PBEsol, and then, with r²SCAN, each defect's best at each charge that it held. A relaxation stops, often at its first step in the second functional, once it is predicted to gain under 4 meV more in the first or 8 meV in the second, and that gain is counted. One that runs out of steps may have up to 50 meV left. The size correction (after Kumagai and Oba) uses a static permittivity of 4.2 to 5.4 by axis.", "A limit is the Fermi level at which the first of these native defects costs nothing, and says nothing of whether a dopant dissolves or is shallow. The growth may be as rich in F as the element is at 0 K, and isn't limited by the hot gas.", "Aligned by the mean electrostatic potential, HSE06's valence-band top lies 1.15 eV below r²SCAN's, and its conduction-band bottom 0.16 eV above r²SCAN's, whose gap is 8.74 eV with the supercell's settings. HSE06 can make a gap this wide too narrow, and both limits too hopeful. In our tests the limits were up to 0.7 eV too hopeful in main-group oxides and nitrides, and the gaps fell shortest in salts, while those of titanates and a tantalate were about right. The chemical potentials are bounded by the crystal's competing phases, calculated in our DFT code with r²SCAN at 0 K. Any lower form of its own formula is ignored.", "The remaining notes are on the crystal's structure and ground state.", "The gap of a halide in r²SCAN is typically 25 to 35% too narrow, by our tests."], "caution": "The crystal's structure or ground state is in some doubt; see the notes after the results.", "values": {"host_band_gap_eV": 10.04, "p_type_limit_above_valence_band_eV": null, "n_type_limit_below_conduction_band_eV": null, "growth_for_these_limits": "the best for each doping", "are_only_lower_bounds": true}, "structure": {"cell": {"a": 9.73, "b": 5.702, "c": 7.653}, "sites": [["Cs", "4c", 0.1967, 0.25, 0.1559], ["B", "4c", 0.0406, 0.25, 0.7047], ["F", "4c", 0.1237, 0.25, 0.556], ["F", "4c", 0.4013, 0.25, 0.8405], ["F", "8d", 0.0693, 0.0494, 0.806]], "relaxed_in": "r²SCAN", "starting_structure": "a measured one from the Crystallography Open Database"}, "ground_state": {"method": "r²SCAN", "program": "our DFT code", "energy_above_hull_meV_per_atom": 0, "magnetic_order": "none"}, "notes_on_the_results": {"notes": ["p-type limit: not settled, since a calculation gave no energy for F on B (2+) and the whole cell rearranged around F on B (4+), which might pin first. The structures that did settle put it at 0.38 eV or more, counted from the valence-band top into the gap. With the Fermi level at that value, the BF₄ vacancy (+) costs nothing. This is with chemical potentials, counted from the elements at 0 K, of −7.57 eV for Cs, −11.99 eV for B and 0.00 eV for F, in equilibrium with F₂ and solid BF₃ from the Materials Project.", "In that growth, with the Fermi level at the valence-band top, the formation energies, in the order in which the donors would pin it, are −0.38 eV for the BF₄ vacancy (+), −0.36 eV for the F vacancy (+), −0.34 eV for interstitial F (+), −0.06 eV for F on B (+, spin 1/2), 0.61 eV for Cs on F (2+), 0.81 eV for interstitial Cs (+), 1.21 eV for F on Cs (+, spin 1/2) and 8.48 eV for Cs on F (+, spin 1/2). For interstitial B (3+), B on F (2+) and B on F (4+) there is only a rough estimate from PBEsol, by which each would pin the Fermi level later. Around the BF₄ vacancy (+), its 7 nearest Cs (at first 3.76 to 4.47 Å away) move about 0.1 Å outwards, and its 2 nearest B (at first 4.32 Å away) move about 0.1 Å inwards, counted from where the ion's middle was.", "n-type limit: not settled, since the whole cell rearranged around F on Cs (2−), which might pin first. The structures that did settle put it at 1.19 eV or more, counted from the conduction-band bottom into the gap. With the Fermi level at that value, interstitial F (−) costs nothing. This is with chemical potentials, counted from the elements at 0 K, of −1.10 eV for Cs, 0.00 eV for B and −4.62 eV for F, in equilibrium with elemental B and solid CsF from the Materials Project.", "In that growth, with the Fermi level at the conduction-band bottom, the formation energies, in the order in which the acceptors would pin it, are −1.19 eV for interstitial F (−), −1.08 eV for the Cs vacancy (−), −1.89 eV for the B vacancy (3−), 0.88 eV for the F vacancy (−), 3.09 eV for B on F (2−, spin 1), 4.84 eV for B on F (3−, spin 1/2), 6.45 eV for F on B (2−), 3.32 eV for B on F (−, spin 1/2) and 11.80 eV for F on B (−, spin 1/2). Where a defect costs more at a greater charge, by these energies it never takes that charge with the Fermi level in the gap. For F on B (4−), F on B (3−), Cs on F (2−), Cs on F (4−) and B on F (4−) there is only a rough estimate from PBEsol, by which each would pin the Fermi level later. Interstitial F (−) has 6 F at 2.73 to 3.10 Å, 4 Cs at 2.76 to 3.01 Å and 1 B at 3.21 Å.", "The BF₄ vacancy (2+), F on Cs (2+) and Cs on F (4+) are left out, since each doesn't hold that charge here, and takes electrons from the valence band or from distant atoms. F on Cs (4−) is left out, since it doesn't hold that charge here, and gives electrons to the conduction band or to distant atoms. The B vacancy (2−) is left out, since it gave no energy, so a limit may in truth lie deeper in the gap. Whether a defect holds a charge was tested only in PBEsol or r²SCAN, so a state that is left out might be held with the Fermi level between r²SCAN's band edge and HSE06's. A hole or an electron in a wide orbital that is made of a band's own states is taken to move with that band's edge from r²SCAN to HSE06. The formation energies above include that change, which is 1.15 eV for F on Cs (+, spin 1/2).", "The remaining notes are on the crystal's structure and ground state.", "Learned potentials relaxed some other structures of this formula and put them higher, and DFT didn't calculate them, so one may still be lower."]}, "run_times": {"this_property": ["Our DFT code, r²SCAN single point (24 atoms, 24 k-points): 24 s on 4 vCPUs (Intel Xeon).", "Our DFT code, HSE06 single point (24 atoms, 18 k-points): 45 s on 16 vCPUs (AMD EPYC).", "Our DFT code, r²SCAN single point with band energies (24 atoms, 54 k-points, bands at 4 k-points): 34 s on 4 vCPUs (Intel Xeon).", "Our DFT code, r²SCAN DFPT Γ-point phonons, permittivity and Born charges with their ground state (24 atoms, 24 k-points, further k-points of its own for the field's response): 32 s on 16 vCPUs (AMD EPYC).", "pydefect, finite-size charge corrections, 96 runs: 1 to 4 s each on 4 vCPUs, summing to 3.3 min.", "Our DFT code, r²SCAN DFPT permittivity and Born charges with their ground state (24 atoms, 24 k-points, further k-points of its own for the field's response): 13 s on 16 vCPUs (AMD EPYC).", "Our DFT code, RPA@r²SCAN dielectric matrix at one q-point with its ground state (24 atoms, 2 k-points, 1,771 empty bands, 150 eV screening cutoff): 84 s on 16 vCPUs (Intel Xeon).", "Our DFT code, DD-RSH-CAM single point (24 atoms, 18 k-points): 85 s on 16 vCPUs (Intel Xeon).", "Its runs, timed or not, include those on the perfect crystal, and any on an element, but not those behind its hull of competing phases."]}}